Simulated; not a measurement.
{"formula": "Sc2Pd4Al3", "space_group": "Cmce", "property": "Bader charges", "method": {"name": "r²SCAN, with Bader's analysis of the density", "program": "our DFT code", "known_error": "In our tests on over 100 crystals, our DFT code's and VASP's mean charges of an element differed by 0.01 e in the median, and by about 0.3 e at most, in perchlorates, where our DFT code's match a calculation with all the electrons."}, "notes": ["Sites are numbered by element in the order of the structure's list, and are given only where an element's atoms differ by 0.05 e or more.", "A Bader charge is not an oxidation state: in a salt it's usually smaller, and in an alloy it also counts how the atoms share the space.", "Our own script averages the atoms' charges, and gives any maximum of the density on a bond between two like atoms of a non-metal or metalloid to those atoms.", "Electrons between the atoms, as in an electride, count as an atom's unless the density has a maximum there."], "structure": {"cell": {"a": 5.419, "b": 14.694, "c": 7.484}, "sites": [["Sc", "8f", 0, 0.1049, 0.4123], ["Pd", "8e", 0.25, 0.4385, 0.25], ["Pd", "8f", 0, 0.1806, 0.0217], ["Al", "4a", 0, 0, 0], ["Al", "8e", 0.25, 0.2675, 0.25]], "relaxed_in": "r²SCAN", "starting_structure": "a calculated one from the Alexandria database"}, "values": {"mean_charges_e": {"Sc": 1.65, "Pd": -2.03, "Al": 1.61}, "charges_of_unlike_sites_e": {"Pd1": -1.71, "Pd2": -2.34}, "mean_basin_volumes_Å3": {"Sc": 11.6, "Pd": 25.5, "Al": 8.0}}, "ground_state": {"method": "r²SCAN", "program": "our DFT code", "energy_above_hull_meV_per_atom": 35, "magnetic_order": "none"}, "run_times": {"this_property": ["Our DFT code, r²SCAN single point with Bader charges (18 atoms, 320 k-points): 27 s on 16 vCPUs (AMD EPYC)."]}}